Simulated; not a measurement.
{"formula": "N2H3I3", "space_group": "P2_1/m", "property": "band gap", "method": {"name": "HSE06, without phonons or spin–orbit coupling, but for the values that name the coupling", "program": "dft", "known_error": "In our tests on 150 semiconductors to which it gave 1 to 4 eV, HSE06 missed the measured gap by 0.3 eV on average, and was up to about 1 eV too narrow in ionic ones."}, "notes": ["HSE06's band edges were sought on its k-mesh, at points where the ground state's bands lie at or near their edges, and where its own levels pointed to a narrower gap. So a place that symmetry doesn't fix is usually taken from those bands, and is only rough.", "The change that spin–orbit coupling makes to the gap is from HSE06 made self-consistent with it.", "Coordinates of k are in the reciprocal axes of the conventional cell."], "values": {"band_gap_eV": 1.42, "gap_type": "indirect", "valence_top_at": "zone-boundary point k = (0.5, 0, −0.5)", "conduction_bottom_at": "near k = (0.27, 0, 0.2)", "least_direct_gap_eV": 1.73, "least_direct_gap_at": "near k = (0.33, 0, 0.33)", "band_gap_with_spin_orbit_eV": 1.45, "least_direct_gap_with_spin_orbit_eV": 1.76}, "structure": {"cell": {"a": 6.213, "b": 7.51, "c": 7.032, "beta": 98}, "sites": [["N", "2e", 0.0469, 0.25, 0.8193], ["N", "2e", 0.5448, 0.25, 0.2633], ["H", "2e", 0.3907, 0.25, 0.2967], ["H", "4f", 0.4343, 0.6398, 0.8161], ["I", "2a", 0, 0, 0], ["I", "2e", 0.3657, 0.25, 0.7363], ["I", "2e", 0.8166, 0.25, 0.5532]], "relaxed_in": "r²SCAN+rVV10", "starting_structure": "a measured one from the Crystallography Open Database"}, "ground_state": {"method": "r²SCAN+rVV10", "program": "dft", "energy_above_hull_meV_per_atom": 397, "band_gap_eV": 0.82, "band_gap_with_spin_orbit_eV": 0.84, "magnetic_order": "none"}, "run_times": {"this_property": ["HSE06 single point with band energies, 2 runs (16 atoms): 11 s (12 k-points, bands at 3 k-points) and 23 s (54 k-points, bands at 5 k-points) on 16 vCPUs (AMD EPYC).", "HSE06+SOC single point with band energies (16 atoms, 12 k-points, bands at 3 k-points): 55 s on 16 vCPUs (AMD EPYC).", "Together these used 24 vCPU-minutes."]}}